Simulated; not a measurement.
{"formula": "BaMnAl4", "space_group": "Pmma", "property": "orbital make-up of the electronic states", "method": {"name": "r²SCAN, with Löwdin's projections of the states", "program": "our DFT code", "known_error": "In our tests on 61 crystals, our DFT code and VASP agreed within 0.05 eV on a centre and 1 point on a share nine times in ten, but another choice of orbitals often changes a share by 10 to 60% of itself, and typically moves a centre by 0.1 eV, or by 0.3 for an early metal's d and 0.7 for a metal's p."}, "notes": ["Our DFT code projects the states on free atoms' orbitals, made orthogonal by Löwdin's method, and our own script averages over energy, so counts and shares are approximate.", "A shell's centre is the mean energy of the middle 80% of its filled states, over all its element's atoms, and its marks are the means around their 10% and 90% points. Its count includes its share of the bonds, so a formally empty shell has one too.", "Energies are from the Fermi level, and states are counted down to −12 eV, or −17 for Ba 5p and Al 3p. A shell may have gaps between its marks, so its centre is a mean and needn't be a level. Weight in a distant band can pull a mark far out, and the centre too.", "Densities of states are of both spins, and are converged to about 5%, except beside narrow peaks and in dips. Those at the Fermi level are averaged over about 0.1 eV, so beside a steep edge they take in its tail.", "The rest of the states lies in shells that aren't named, such as most elements' outer s, or in no orbital, as between the atoms. Most metals' empty p shells aren't projected on, so their neighbours' counts and shares take in part of that weight.", "The empty d shell of Ba is projected on for the shares, and not for the counts.", "The d shell of Ba is wide enough to take in part of the neighbours' states, so its weight at the Fermi level can be too high.", "These states are calculated without spin–orbit coupling, which would split Ba 5p.", "The remaining notes are on the crystal's structure and ground state.", "r²SCAN can give a metal moments that are too large, or that the real one lacks, and can choose the wrong order."], "values": {"filled_shells": {"Ba 5p": {"electrons_per_atom": 5.9, "centre_eV": -13.77, "lower_mark_eV": -14.0, "upper_mark_eV": -13.1}, "Mn 3d": {"electrons_per_atom": 5.9, "centre_eV": -2.58, "lower_mark_eV": -4.1, "upper_mark_eV": -0.8}, "Al 3p": {"electrons_per_atom": 2.4, "centre_eV": -3.12, "lower_mark_eV": -7.6, "upper_mark_eV": -0.7}}, "states_at_the_fermi_level_per_eV_per_atom": 0.29, "mean_states_per_eV_per_atom_in_ranges_from_the_fermi_level": {"−1.5 to 0 eV": 0.5, "−0.3 to 0 eV": 0.35, "0 to 0.3 eV": 0.29, "0 to 1.5 eV": 0.53}, "shares_at_the_fermi_level_percent": {"Al 3p": 40, "Mn 3d": 32, "Ba 5d": 16, "the rest": 12}, "states_at_the_fermi_level_per_eV_per_atom_of_its_element": {"Ba 5d": 0.28, "Mn 3d": 0.54, "Al 3p": 0.17}}, "structure": {"cell": {"a": 8.015, "b": 4.068, "c": 7.995}, "sites": [["Ba", "2e", 0.25, 0, 0.4033], ["Mn", "2e", 0.25, 0, 0.8228], ["Al", "2a", 0, 0, 0], ["Al", "2f", 0.25, 0.5, 0.0507], ["Al", "4j", 0.0605, 0.5, 0.7617]], "relaxed_in": "r²SCAN", "starting_structure": "a calculated one from the Alexandria database"}, "ground_state": {"method": "r²SCAN", "program": "our DFT code", "energy_above_hull_meV_per_atom": 80, "magnetic_order": "antiferromagnetic"}, "notes_on_the_results": {"notes": ["Within 1.5 eV of the Fermi level the density of states, per eV and atom and averaged over about 0.1 eV, is highest (0.67) at +0.65 eV. Within 1.5 eV of the Fermi level it is lowest (0.25) at +0.10 eV."]}, "run_times": {"this_property": ["Our DFT code, r²SCAN single point with density of states, 2 runs (24 atoms, 135 k-points, 640-point k-mesh for the density of states, spin-polarised): 83 s to 1.8 min each on 16 vCPUs.", "Of these, the runs added for the analysis of the shells (methods run: r²SCAN) used 29 vCPU-minutes.", "Of these, the runs added for the analysis of the Fermi level (methods run: r²SCAN) used 22 vCPU-minutes.", "A calculation may also rest on runs that weren't added for it."]}}